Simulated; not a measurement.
{"material": "amorphous Ta₆₀Si₂₀N₂₀", "nominal_atomic_percent": {"N": 20, "Si": 20, "Ta": 60}, "how_its_cells_were_made": "The learned potential PET-MAD-S 1.6 cooled 6 melts of about 100 atoms (starting temperature 4300 to 4400 K) at 94 to 98 K/ps, with its pressure corrected to DFT's, to 45% of their starting temperature, and then to 300 K in a few ps. VASP, in r²SCAN at one k-point, without spin, then relaxed each glass's atoms and volume at 0 K. Springs keep nitrogen atoms from pairing while a cell is hot, so a real melt might lose that nitrogen as gas. So fast a quench leaves more disorder than a real glass has, and the composition may really crystallise or unmix. A quench can leave far fewer Si–N bonds than a sputtered film has.", "cell": "Number 1 of 6. One cell's values scatter about the glass's.", "atoms_in_the_cell": {"N": 20, "Si": 20, "Ta": 60}, "structure": {"method": "A learned potential's quench, relaxed in r²SCAN by VASP.", "cubic_cell_side_angstrom": 11.413, "positions_angstrom": {"N": [[5.99, 0.26, 11.38], [6.95, 6.65, 9.91], [6.29, 1.77, 4.99], [7.26, 3.72, 9.87], [10.97, 3.1, 11.39], [1.46, 6.37, 9.82], [9.76, 4.16, 8.65], [1.06, 10.83, 1.85], [7.13, 10.37, 7.84], [10.22, 1.3, 9.02], [0.21, 0.19, 5.5], [5.76, 4.84, 1.86], [0.3, 7.65, 1.69], [6.93, 2.2, 2.01], [10.61, 5.91, 11.07], [6.47, 1.86, 7.83], [4.55, 6.74, 4.02], [4.26, 2.23, 2.31], [0.57, 5.06, 7.24], [6.56, 5.0, 4.8]], "Si": [[10.22, 9.95, 10.93], [3.38, 10.76, 5.69], [0.94, 1.89, 11.18], [6.79, 8.59, 4.68], [10.24, 0.71, 2.67], [11.05, 5.29, 4.04], [2.16, 9.6, 10.65], [0.36, 8.63, 4.2], [3.46, 7.07, 6.66], [8.33, 8.13, 1.82], [3.85, 10.35, 2.96], [9.32, 7.25, 7.22], [1.56, 3.42, 2.89], [2.88, 0.43, 10.68], [3.8, 4.48, 10.41], [4.59, 8.91, 9.46], [9.3, 2.54, 5.95], [3.21, 3.18, 6.93], [6.16, 9.34, 2.3], [3.53, 5.23, 3.83]], "Ta": [[1.07, 4.65, 11.14], [5.59, 0.71, 1.98], [1.54, 6.05, 2.4], [4.46, 10.14, 0.33], [10.28, 0.4, 6.94], [0.36, 7.74, 11.03], [3.23, 7.02, 10.92], [7.12, 2.02, 11.19], [6.68, 6.44, 3.12], [5.79, 10.98, 4.51], [5.38, 9.38, 6.93], [7.79, 3.99, 1.7], [11.41, 2.22, 4.62], [7.66, 10.31, 0.25], [4.73, 4.93, 6.05], [2.4, 5.21, 8.32], [10.59, 8.93, 8.57], [10.98, 6.01, 8.91], [0.66, 7.06, 6.19], [2.11, 8.17, 8.52], [4.79, 1.31, 6.68], [6.16, 7.97, 11.4], [7.08, 6.56, 6.15], [8.1, 1.74, 3.71], [7.3, 8.42, 8.75], [8.72, 11.03, 9.11], [5.08, 6.52, 8.64], [3.74, 4.15, 1.52], [9.95, 4.95, 6.46], [11.4, 2.97, 7.93], [5.92, 0.16, 9.22], [5.68, 3.47, 3.52], [6.16, 5.11, 11.19], [0.47, 0.01, 9.31], [0.97, 9.87, 6.54], [10.61, 9.55, 2.01], [10.57, 3.24, 2.04], [1.75, 1.15, 6.63], [1.97, 8.94, 1.79], [9.29, 4.23, 10.82], [8.34, 10.4, 3.44], [9.8, 1.22, 11.35], [4.28, 7.41, 2.09], [6.98, 3.43, 6.22], [1.3, 11.03, 3.88], [8.59, 4.56, 4.13], [1.63, 4.45, 5.45], [7.9, 5.33, 8.58], [2.63, 2.46, 9.27], [2.97, 8.36, 4.51], [10.11, 6.18, 1.76], [8.59, 9.51, 6.4], [5.38, 3.45, 8.66], [7.51, 0.59, 6.45], [9.38, 7.55, 4.38], [3.28, 10.85, 8.37], [8.45, 2.41, 8.58], [3.24, 1.86, 4.22], [2.43, 1.04, 1.67], [8.89, 7.25, 10.78]]}}, "density": {"method": "The volume that VASP's r²SCAN gave after the learned potential's quench.", "known_error": "Against 31 measured amorphous metals it was 3% high on average, and its root-mean-square error in a change was 9%.", "g_per_cm3": 13.1}, "resistivity": {"method": "Calculated by the Kubo–Greenwood formula, in r²SCAN without spin, by our plane-wave PAW DFT code, at 500 eV on a shifted 3×3×3 mesh. The formula's delta function is broadened to a half-width of 0.1 eV at 1/e of its height. The conductivity is averaged over the axes. The structure is VASP's relaxed one, with no thermal motion, so the temperature enters only by the Fermi function. Spin–orbit coupling, localisation beyond the cell, and a real sample's impurities, voids and surfaces are left out.", "known_error": "It narrowly missed our bar on 93 measured amorphous metals with under 40% of Mn, Fe and Co. It was about 10% low on average, and the root-mean-square error of the logarithm was 26% (32% among films), against 53% for one constant. By a split made afterwards, the 71 that are based on transition metals give 21% against 28%, with 83% of clearly different pairs in the right order, where our bar is 85%. All ten that measure over 300 µΩ cm came out at 0.4 to 0.7 of that. Only one of the 93 held nitrogen, and none was a boride or phosphide of an early transition metal.", "cautions": ["Some of these results are doubtful; see the notes after them."], "at_300_k_microohm_cm": 228.0, "at_other_broadenings_microohm_cm": {"0.05 eV": 243.0, "0.2 eV": 202.0, "0.4 eV": 190.0}, "notes_on_the_results": {"cautions": ["In this cell, Bragg reflections are stronger than in most of our glasses, and such partial order can lower the resistivity.", "In this cell, the program found no broadening at which the conductivity is level at 300 K.", "The ten checked alloys that were calculated at over 200 µΩ cm came out at 0.5 to 1.4 of their measured values, and mostly too low."]}}, "density_of_states": {"method": "Our sums over the same levels, in r²SCAN without spin, by our plane-wave PAW DFT code, each broadened by exp(−x²/s²) with s = 0.15 eV, and counting both spins.", "known_error": "It wasn't checked against measurements. A measured Sommerfeld coefficient is larger than the bare one, by the electrons' coupling to vibrations and spins.", "at_the_fermi_level_per_ev_and_atom": 0.4}, "run_times": ["r²SCAN ground state and Kubo–Greenwood sums in our DFT code (100 atoms): 191 s on 16 vCPUs (AMD EPYC)."]}